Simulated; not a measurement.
{"formula": "Cu3Mg2SbO6", "space_group": "R-3c", "property": "quasiparticle band gap", "method": {"name": "G₀W₀ from r²SCAN with the DFT code's correction for the incomplete basis, without phonons or spin–orbit coupling, but for the values that name the coupling", "program": "The DFT code, with the basis correction from", "known_error": "In our tests on 40 compounds of Cu, G₀W₀ from r²SCAN with the basis correction and the self-energy's diagonal alone missed 26 measured band gaps by 0.3 eV on average (by 14% in the median) and by 0.8 at worst, and was too wide in 6 and too narrow in 20. It lay from 0.19 eV below to 0.78 eV above the 14 measured optical gaps, which excitons can lower, and differed from them by 7% in the median. Spin–orbit coupling was included in those tests."}, "notes": ["For the gap with spin–orbit coupling, each band edge is moved as the coupling moves it in r²SCAN.", "Excitons absorb light below this gap: by some tens of meV in a covalent semiconductor, by up to several tenths of an eV in an oxide, and by 1 to 4 eV where molecular ions or separate groups, such as NO₂⁻ or VO₄³⁻, hold them.", "Coordinates of k are in the reciprocal axes of the conventional cell."], "caution": "Some of these results are doubtful; see the notes after them.", "structure": {"cell": {"a": 5.351, "c": 34.383}, "sites": [["Cu", "18e", 0.3482, 0, 0.25], ["Mg", "12c", 0, 0, 0.1671], ["Sb", "6b", 0, 0, 0], ["O", "36f", 0.0012, 0.3203, 0.5299]], "relaxed_in": "r²SCAN", "starting_structure": "a calculated one from the Open Quantum Materials Database"}, "values": {"band_gap_eV": 2.63, "gap_type": "direct, or nearly so", "valence_top_at": "Γ", "conduction_bottom_at": "Γ", "least_direct_gap_eV": 2.63, "numerical_error_eV": 0.25, "quasiparticle_weight_at_valence_top": 0.69, "quasiparticle_weight_at_conduction_bottom": 0.76, "gap_between_the_same_states_in_r²SCAN_eV": 1.43, "gap_between_the_same_states_with_bare_exchange_eV": 10.3, "band_gap_with_spin_orbit_eV": 2.63, "least_direct_gap_with_spin_orbit_eV": 2.63}, "ground_state": {"method": "r²SCAN", "program": "dft", "energy_above_hull_meV_per_atom": 0, "band_gap_eV": 1.43, "band_gap_with_spin_orbit_eV": 1.43, "magnetic_order": "none"}, "notes_on_the_results": {"notes": ["Other k-points, in another valley or along a flat band, lie so near an edge in energy that whether the gap is direct is too close to tell. Taken at face value, the valence band is 0.04 eV lower at the zone-boundary point k = (0, 0, 1.5) than at Γ.", "On 50 k-points, with the screening and the empty bands cut off at 100 eV, G₀W₀'s gap is an unconverged 2.50 eV between the final edge states. Extrapolating the mesh, from 25 and 50 points, changes that by 0.00 eV. The DFT code's own correction for the incomplete basis, taken from two further runs on that finer mesh, one without it and one with it and with the program's own choice of bands and screening cutoff, changes it by +0.13 eV. The numerical error is about ±0.25 eV, mostly from the basis. The basis's share of that error isn't measured for this crystal, but is taken as 40% of the correction, and at least 0.25 eV.", "The compact d levels of Cu converge very slowly with the basis in GW, so where they form a band edge, the gap rests on the DFT code's correction for that basis, and may be off by a few tenths of an eV.", "Spin–orbit coupling changes r²SCAN's gap by under 0.02 eV.", "As is usual, this G₀W₀ takes only the self-energy's diagonal, and linearises the quasiparticle equation. The weights Z are from the runs without the basis correction.", "The DFT code gives the quasiparticle levels and their correction for the basis, and our own scripts extrapolate them in k-points and interpolate them onto a denser mesh of k-points."]}, "run_times": {"this_property": ["G₀W₀@r²SCAN quasiparticle energies with their ground state (24 atoms, 25 k-points, 773 bands, 100 eV screening cutoff): 16 s on 16 vCPUs (AMD EPYC).", "G₀W₀@r²SCAN quasiparticle energies with their ground state (24 atoms, 50 k-points, 773 bands, 100 eV screening cutoff): 20 s on 60 vCPUs (Intel Xeon).", "r²SCAN single point with band energies (24 atoms, 49 k-points, bands at 8 k-points): 10 s on 4 vCPUs (AMD EPYC).", "G₀W₀@r²SCAN quasiparticle energies without the basis correction, with their ground state (24 atoms, 50 k-points, 773 bands, 100 eV screening cutoff): 2.3 min on 4 vCPUs (Intel Xeon).", "G₀W₀@r²SCAN quasiparticle energies with the basis correction, with their ground state (24 atoms, 50 k-points, 529 bands, 100 eV screening cutoff): 2.5 min on 4 vCPUs (Intel Xeon).", "r²SCAN+SOC single point with band energies (24 atoms, 49 k-points, with a search for the band edges over many further k-points): 21 s on 16 vCPUs (AMD EPYC).", "Together these used 50 vCPU-minutes."]}}